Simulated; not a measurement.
{"formula": "ScZr2Pd9", "space_group": "P4/mmm", "property": "Bader charges", "method": {"name": "r²SCAN, with Bader's analysis of the density", "program": "our DFT code", "known_error": "In our tests on over 100 crystals, our DFT code's and VASP's mean charges of an element differed by 0.01 e in the median, and by about 0.3 e at most, in perchlorates, where our DFT code's match a calculation with all the electrons."}, "notes": ["A Bader charge is not an oxidation state: in a salt it's usually smaller, and in an alloy it also counts how the atoms share the space.", "Our own script averages the atoms' charges, and gives any maximum of the density on a bond between two like atoms of a non-metal or metalloid to those atoms.", "Electrons between the atoms, as in an electride, count as an atom's unless the density has a maximum there."], "values": {"mean_charges_e": {"Sc": 1.66, "Zr": 1.81, "Pd": -0.59}, "mean_basin_volumes_Å3": {"Sc": 10.0, "Zr": 12.4, "Pd": 17.3}}, "structure": {"cell": {"a": 3.988, "c": 11.965}, "sites": [["Sc", "1a", 0, 0, 0], ["Zr", "2g", 0, 0, 0.33], ["Pd", "1c", 0.5, 0.5, 0], ["Pd", "2e", 0, 0.5, 0.5], ["Pd", "2h", 0.5, 0.5, 0.334], ["Pd", "4i", 0, 0.5, 0.1673]], "relaxed_in": "r²SCAN", "starting_structure": "a calculated one from the Alexandria database"}, "ground_state": {"method": "r²SCAN", "program": "our DFT code", "energy_above_hull_meV_per_atom": 0, "magnetic_order": "none"}, "run_times": {"this_property": ["Our DFT code, r²SCAN single point with Bader charges (12 atoms, 486 k-points): 33 s on 4 vCPUs (AMD EPYC)."]}}